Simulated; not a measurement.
{"formula": "Ag2SeO3", "space_group": "P2_1/c", "property": "large polarons", "method": {"name": "r²SCAN, by Fröhlich's model and Feynman's solution of it, from the band masses, the Born charges and the vibrations at Γ", "program": "dft", "known_error": "In our tests on six simple semiconductors and halides, the electrons' coupling lay within 20% of the value that follows from measurements in five (listed by Devreese, arXiv:cond-mat/0004497) and was half of it in CuCl (whose measured phonon we took from memory), and holes, edges of d or f bands and compounds of Pb, Bi or Po weren't tested."}, "notes": ["Spin–orbit coupling is left out. Where an edge is made of the levels of Se, other than s levels, it can change that carrier's mass severalfold, and the other values change with the mass.", "Masses are in electron masses, at the polar phonons' energy from each band edge, and α is the Fröhlich coupling. The model leaves out short-range forces, which can trap a carrier whatever its α.", "Here k is in the reciprocal vectors of the cell that is given.", "The remaining notes are on the crystal's structure and ground state.", "r²SCAN puts Cu's and Ag's filled d levels too high, so such a compound's gap is typically 0.8 to 1.5 eV too narrow, and can close."], "structure": {"cell": {"a": 4.821, "b": 10.358, "c": 6.986, "beta": 89.7}, "sites": [["Ag", "4e", 0.2293, 0.0848, 0.1271], ["Ag", "4e", 0.2217, 0.7492, 0.0965], ["Se", "4e", 0.2515, 0.0924, 0.6578], ["O", "4e", 0.1034, 0.6064, 0.8557], ["O", "4e", 0.2739, 0.5347, 0.313], ["O", "4e", 0.3124, 0.2186, 0.812]], "relaxed_in": "r²SCAN", "starting_structure": "a calculated one from the Materials Project"}, "values": {"electron_frohlich_coupling": 2.62, "electron_polaron_binding_meV": 85, "electron_polaron_mass_m_e": 1.6, "hole_frohlich_coupling": null, "hole_polaron_binding_meV": null, "hole_polaron_mass_m_e": null, "mean_longitudinal_polar_phonon_meV": 31}, "ground_state": {"method": "r²SCAN", "program": "dft", "energy_above_hull_meV_per_atom": 0, "magnetic_order": "none"}, "notes_on_the_results": {"notes": ["ε∞ is 4.55 and ε₀ is 9.95, and 1/ε∞ − 1/ε₀, as a mean over directions, is 0.119. The longitudinal polar modes that screen most lie between 9 and 89 meV. One mean stands for them only roughly.", "Electrons, at Γ: the conductivity mass is 0.94, and α uses ⟨√m⟩² = 0.94. Summed over the polar modes, α is 2.62, and with a mean phonon of 31 meV the length √(ħ/2mω) is 11.4 Å. The polaron is bound by 85.0 meV, and its mass is 1.6.", "Holes, at a point near k = (0.47, 0.28, −0.29): the conductivity mass is 3.5, and α uses ⟨√m⟩² = 4.0. Summed over the polar modes, α is 5.49, and with a mean phonon of 31 meV the length √(ħ/2mω) is 5.6 Å. The polaron is bound by 184 meV, and its mass is 48. With the band's anisotropy, the coupling adds to the polaron's mass, to first order, as α = 8.05 would in a round band. By direction and band, the masses run from about 1.6 to 36 or more, so one mass stands for them only roughly. The polaron's mass is unsure, since at so strong a coupling it rises steeply with any error in α, and the carrier may trap itself. None of these numbers for the holes counts as a value, since in some directions their band turns back short of the energy at which its mass is fitted, so that the fitted masses jump from one direction to the next.", "Each band within 0.12 eV of an edge is calculated out to 0.4 Å⁻¹ from it, and interpolated smoothly between the calculated directions. The conductivity mass is from the carriers' mean squared speed in those bands, by Boltzmann's weights. Their kT is set to two fifths of the phonons' energy, so that a parabolic band's current would be carried at that energy.", "For the coupling and the range of masses, a band is taken as a parabola in each direction, which understates α and the polaron's mass where it flattens further out. Where it doesn't reach the phonons' energy, the parabola is fitted where it comes nearest to that, and is rough. In the coupling, a split-off band counts by its Boltzmann factor at 300 K, or is left out if it's over 0.04 eV away and flat in some direction. A polaron's mass is the conductivity mass times the factor that Feynman's whole solution gives for the ellipsoid that best fits its band."]}, "run_times": {"this_property": ["r²SCAN DFPT Γ-point phonons, permittivity and Born charges with their ground state (24 atoms, 48 k-points, further k-points of its own for the field's response): 2.4 min on 16 vCPUs (AMD EPYC).", "r²SCAN single point with band energies, 2 runs (24 atoms, 36 k-points): 23 s (bands at 105 k-points) and 48 s (bands at 393 k-points) on 16 vCPUs (AMD EPYC).", "r²SCAN single point with band energies (24 atoms, 36 k-points, bands at 1 k-point): 21 s on 4 vCPUs (AMD EPYC).", "Together these used 58 vCPU-minutes."]}}